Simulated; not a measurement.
{"material": "A free film of wurtzite (P6₃mc) AlN with (11-20) faces, 8 layers of cations thick, at its crystal's own lattice, bare", "series": ["A free film of wurtzite (P6₃mc) AlN with (11-20) faces, at its crystal's own lattice, bare. What changes is the thickness.", "A free film of a compound in the phase wurtzite (P6₃mc) with (11-20) faces, 8 layers of cations thick, at its crystal's own lattice, bare. What changes is the compound."], "method": "Plane-wave PAW DFT in VASP 6.6.1, with static nuclei and a 600 eV cutoff, on a neutral periodic film of Al16N16 with 14 Å of vacuum and a dipole correction. It was cut from the crystal's r²SCAN+rVV10 structure (indexed on a cell of 3.102, 3.102 and 4.970 Å at 90.0°, 90.0° and 120.0°), with a face of 4.970 × 5.372 Å at 90.0°. Energies are on a 2×3 k-mesh that is shifted off Γ. Levels are on a 4×4 one with Γ, which can miss a band's edge, and so are HSE06's energies, as differences from r²SCAN+rVV10's. One-shot HSE06 is HSE06's energy and levels on r²SCAN+rVV10's orbitals, without self-consistency. There is no vibrational energy, substrate or electrode. The learned potential PET-MAD, with an electrostatic term of ours, relaxed 178 arrangements of a face on 1 cut between the layers of cations, with the inside held, and then 10 whole films. With its steps, r²SCAN+rVV10 relaxed 1 structure. No larger cell was searched, and no other phase unless the film fell into it. Every atom was free, with no symmetry. The other functionals' values are single points on that structure and on its crystal's. By our own marks, a film keeps its phase if at most a twentieth of its middle layers' bonds break, as few are new, and as vectors they lie within 0.28 Å of the crystal's on average. A bond that moves by over 1.2 Å counts as broken.", "known_errors": ["r²SCAN+rVV10's bare surface energies, as means over Wulff shapes, against 17 measured on oxides, nearly all by calorimetry on powders: 28% off on average (our mark is 25%), and 7 are too large in size; the changes between them are 79% off (mark 50%), and 37 of 49 go the right way. This missed our marks. The measurements disagree too: monoclinic ZrO2 has 3.45 J/m² by its heat of solution (Radha et al., 2009), and 1.93 by that of adsorbing water (Drazin and Castro, 2015).", "r²SCAN+rVV10's shifts of the outer atoms, against 18 from diffraction on TiO2, Al2O3, MgO and ZnO: 64% off on average (our mark is 40%), and 12 are too large in size; 16 of 18 have the right sign. This missed our marks.", "The crystals' ionisation energies in HSE06, one-shot or self-consistent, against 9 from photoemission on oxides and GaN: 7% off on average (our mark is 10%), and 3 are too large in size; the changes between them are 71% off (mark 50%), and 24 of 27 go the right way. This missed our marks.", "A search with twice the effort, from another seed, found a lower form, by over 0.02 J/m², in 0 of 40 bare films that keep their phase. The largest gain was 0.00 J/m², or 0% of their mean surface energy.", "The records give the forms so found, but a film with no such start may have missed as much.", "In PBEsol, Quantum ESPRESSO's energies for each area differ from VASP's by 1.1% on average, in 82 of our bare films.", "On average over the 39 of our bare AlN films that had both, one-shot HSE06 differs from self-consistent HSE06 by 0.2% in the energy for each area, +0.12 eV (+1.9%) in the ionisation energy and +0.01 eV (+0.3%) in the gap."], "thickness_at_the_crystal's_density_nm": 1.24, "r²SCAN+rVV10_phase": "Of the 48 bonds that its middle has as cut, it has broken 0, and it has made 0 new. As vectors they lie 0.04 Å from the crystal's. The coordination there is 4.0. So it keeps its phase.", "energies": {"about": "The film's energy over that of its crystal, for the area of its two faces, so it's their mean.", "surface_energy_J_per_m2": {"r²SCAN+rVV10": 2.742, "r²SCAN": 2.543, "PBEsol": 2.445, "LDA": 2.581, "one-shot HSE06": 2.453, "spread_as_percent_of_the_main_value": 11}, "the_compound's_usual_phase": "wurtzite (P6₃mc)", "the_film's_energy_over_that_phase's_crystal_meV_per_cation": {"r²SCAN+rVV10": 571.2, "r²SCAN": 529.6, "PBEsol": 509.2, "LDA": 537.6, "one-shot HSE06": 510.9}}, "r²SCAN+rVV10_stress": {"about": "The film's stress beyond its crystal's, as the mean of its two faces. It's positive where a face would shrink, and x is along the cell's first axis.", "surface_stress_N_per_m": {"xx": -0.79, "yy": -0.79, "xy": 0.0}}, "r²SCAN+rVV10_polarisation": {"cations'_mean_shift_against_the_anions_along_x_y_and_the_normal_A": {"in_the_crystal": [0.588, 0.0, 0.0], "in_the_film's_middle": [0.588, 0.0, 0.0]}, "about_that_shift": "The film's is the crystal's, plus the mean change in each middle cation's offset from the centre of the 5 anions that are its nearest in the unstrained crystal.", "that_shift_in_the_middle_along_the_crystal's_as_percent_of_it": 100}, "levels_eV": {"the_top's_vacuum_over_the_bottom's": {"r²SCAN+rVV10": 0.01, "r²SCAN": 0.01, "PBEsol": 0.01, "LDA": 0.01}, "about_the_edges": "Against the vacuum beside each face. The film's own edges are its last filled and first empty levels, wherever in the film they lie. The crystal's edges are those of the bulk, placed by the mean potential at the middle layers' cations, so they leave out surface states and confinement.", "the_film's_own_edges": {"r²SCAN+rVV10": {"top": {"ionisation_energy": 6.09, "electron_affinity": 2.44}, "bottom": {"ionisation_energy": 6.08, "electron_affinity": 2.43}, "gap": 3.66}, "one-shot HSE06": {"top": {"ionisation_energy": 6.68, "electron_affinity": 2.3}, "bottom": {"ionisation_energy": 6.67, "electron_affinity": 2.29}, "gap": 4.39}}, "the_crystal's_edges": {"r²SCAN+rVV10": {"top": {"ionisation_energy": 6.26, "electron_affinity": 1.34}, "bottom": {"ionisation_energy": 6.25, "electron_affinity": 1.33}, "gap": 4.92}, "one-shot HSE06": {"top": {"ionisation_energy": 6.82, "electron_affinity": 1.23}, "bottom": {"ionisation_energy": 6.81, "electron_affinity": 1.22}, "gap": 5.6}}}, "r²SCAN+rVV10_structure": {"about": "Coordinations are Hoppe's effective ones, with their weighted bond lengths. An anion's charge is Bader's, with its hydrogens'. A face's anions are those down to 1.2 Å under its outer layer of cations.", "space_group_within_0.05_A": "Pca2_1", "its_cut_leaves_two_like_faces": true, "the_crystal": {"coordination": 4.0, "bond_A": 1.888, "bader_charge_e": 2.41, "anions": ["2 N on 4 cations at 1.89 Å, -2.41 e"]}, "layers_of_cations_from_the_top": {"coordination": [3.0, 4.0, 4.0, 4.0, 4.0, 4.0, 4.0, 3.0], "bond_A": [1.807, 1.883, 1.893, 1.887, 1.887, 1.893, 1.883, 1.807], "bader_charge_e": [2.35, 2.42, 2.41, 2.42, 2.42, 2.41, 2.42, 2.35]}, "spacings_between_them_A": [1.318, 1.612, 1.534, 1.561, 1.534, 1.611, 1.318], "their_changes_from_the_crystal's_percent": [-15.0, 3.9, -1.1, 0.7, -1.1, 3.9, -15.0], "each_face's_anions_and_any_foreign_ones_inside": {"top": ["2 N on 3 cations at 1.81 Å, -2.35 e"], "bottom": ["2 N on 3 cations at 1.81 Å, -2.35 e"]}, "cell_A": [[4.97, 0.0, 0.0], [0.0, 5.372, 0.0], [0.0, 0.0, 24.8]], "fractional_positions": {"N": "0.3687 0.8319 0.7184; 0.8687 0.1664 0.7184; 0.8737 0.6661 0.6566; 0.3738 0.3322 0.6566; 0.3764 0.8307 0.5940; 0.8764 0.1676 0.5940; 0.3756 0.3322 0.5312; 0.8756 0.6661 0.5312; 0.3757 0.8322 0.4688; 0.8757 0.1661 0.4688; 0.3765 0.3307 0.4059; 0.8765 0.6676 0.4059; 0.8739 0.1661 0.3434; 0.3738 0.8322 0.3434; 0.3688 0.3320 0.2816; 0.8688 0.6663 0.2816", "Al": "0.0131 0.8621 0.7115; 0.5131 0.1362 0.7115; 0.4924 0.6634 0.6583; 0.9924 0.3349 0.6583; 0.4941 0.1649 0.5933; 0.9941 0.8334 0.5933; 0.9940 0.3328 0.5315; 0.4940 0.6655 0.5315; 0.9940 0.8328 0.4685; 0.4940 0.1655 0.4685; 0.9942 0.3334 0.4066; 0.4942 0.6649 0.4066; 0.4925 0.1634 0.3417; 0.9925 0.8349 0.3417; 0.0132 0.3621 0.2885; 0.5132 0.6362 0.2885"}}, "run_times": ["a crystal's r²SCAN+rVV10 relaxation in VASP, with steps from PET-MAD (4 atoms): 162 s on 8 vCPUs (AMD EPYC).", "a search of the faces with the learned potential PET-MAD, 2 runs (32 atoms): 55 to 136 s each on 16 vCPUs (AMD EPYC, Intel Xeon).", "a film's r²SCAN+rVV10 relaxation in VASP, with steps from PET-MAD (32 atoms): 381 s on 16 vCPUs (AMD EPYC).", "a film's single points in VASP, in r²SCAN+rVV10, r²SCAN, PBEsol and the LDA, with Bader's charges by critic2 (32 atoms): 533 s on 16 vCPUs (AMD EPYC).", "a film's one-shot HSE06 single point in VASP, after one in r²SCAN+rVV10 (32 atoms): 407 s on 16 vCPUs (AMD EPYC).", "a crystal's single points in VASP, in r²SCAN+rVV10, r²SCAN, PBEsol and the LDA, with Bader's charges by critic2, 2 runs (4 atoms): 127 to 229 s each on 8 vCPUs (AMD EPYC, Intel Xeon).", "a crystal's one-shot HSE06 single point in VASP, after one in r²SCAN+rVV10, 2 runs (4 atoms): 73 to 125 s each on 8 vCPUs (AMD EPYC, Intel Xeon)."]}